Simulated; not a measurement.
{"formula": "SrAl2O4", "space_group": "P2_1", "property": "surface energy and band edges", "of": {"face": "(0 0 1)", "terminations": ["Sr, with O at 0.19 Å beneath it as cut", "O, with Al at 0.16 Å beneath it as cut"]}, "method": {"name": "r²SCAN on a slab, with HSE06 for the band edges that are marked so", "program": "dft", "known_error": "In our tests on ten faces, ionisation energies were on average 0.4 eV off in HSE06 and 0.8 in r²SCAN, and up to 1.1 and 1.7 too low (MgO), and seven faces' affinities 0.3 and 0.4 eV off on average, and up to 0.9 and 1.2; the surface energy is untested."}, "notes": ["The band edges are the crystal's own, and leave out the face's states in the gap, which either side may hold.", "The slab's two sides differ, so its energy and stress are their means, and any pair of numbers is in the order of the terminations.", "The slab is bare and stoichiometric. A learned potential (PET-OMat) chose its cut and starting positions, from which r²SCAN relaxed it, with its middle held. A reconstruction may have been missed.", "The remaining notes are on the crystal's structure and ground state.", "The gap in r²SCAN is typically 20 to 30% too narrow, by our tests."], "caution": "Some of these results are doubtful; see the notes after them.", "structure": {"cell": {"a": 5.163, "b": 8.809, "c": 8.446, "beta": 93.5}, "sites": [["Sr", "2a", 0.1991, 0, 0.0302], ["Sr", "2a", 0.2515, 0.993, 0.4898], ["Al", "2a", 0.2001, 0.3229, 0.3199], ["Al", "2a", 0.2224, 0.3247, 0.7081], ["Al", "2a", 0.2711, 0.6547, 0.2001], ["Al", "2a", 0.2882, 0.6619, 0.8099], ["O", "2a", 0.0626, 0.1983, 0.8284], ["O", "2a", 0.0977, 0.8275, 0.7941], ["O", "2a", 0.1015, 0.5092, 0.7323], ["O", "2a", 0.1182, 0.275, 0.513], ["O", "2a", 0.344, 0.5027, 0.3283], ["O", "2a", 0.3537, 0.6064, 0.0082], ["O", "2a", 0.4085, 0.1769, 0.2686], ["O", "2a", 0.4367, 0.8218, 0.264]], "relaxed_in": "r²SCAN", "starting_structure": "a measured one from the Crystallography Open Database", "slab": {"atoms": 84, "thickness_A": 25.3, "surface_cell": {"a": 5.16, "b": 8.81, "gamma": 90.0}}}, "values": {"mean_surface_energy_J_per_m2": 1.35, "ionisation_energy_eV": [5.33, 7.77], "electron_affinity_eV": [0.41, 2.85], "ionisation_energy_hse06_eV": [6.08, 8.54], "electron_affinity_hse06_eV": [0.13, 2.59], "filled_surface_states_above_valence_top_eV": 0.89, "empty_surface_states_below_conduction_bottom_eV": 0.5, "mean_tensile_surface_stress_averaged_over_directions_N_per_m": -0.1, "outer_atoms_move_out_from_slab_middle_A": [{"Sr": -0.18}, {"O": -0.14}]}, "ground_state": {"method": "r²SCAN", "program": "dft", "energy_above_hull_meV_per_atom": 0, "magnetic_order": "none"}, "notes_on_the_results": {"notes": ["Relaxing moves Al atoms by up to 1.2 Å, so the values are of a face that has rearranged, and may no longer end as it was cut.", "The cut breaks 11.0 Sr–O (2.51 to 2.75 Å) and 4.4 Al–O (1.75 to 1.76 Å) bonds per nm², besides 2.2 Sr–O (3.24 Å) contacts, for the two new faces together.", "Another cut of this face gives 1.3 J/m², as the mean of its two sides."]}, "run_times": {"this_property": ["The learned potential PET-OMat, first guess at the structure, which DFT may not use (28 atoms): 14 s on 4 vCPUs (AMD EPYC).", "The learned potential PET-OMat, screening and relaxations of candidate slabs, 6 runs: from 2.3 min (at most 128 atoms, 1 face) to 8.6 min (at most 128 atoms, 13 faces) on 16 vCPUs, summing to 30 min.", "r²SCAN single point, 19 runs: from 11 s (56 atoms, 4 k-points, cell with vacuum) to 12 min (84 atoms, 77 k-points, cell with vacuum) on 16 vCPUs, summing to 48 min.", "r²SCAN single point, 5 runs (28 atoms): from 10 s (32 k-points) to 35 s (36 k-points) on 4 vCPUs (AMD EPYC), summing to 1.8 min.", "r²SCAN relaxation in a fixed cell, 6 runs (cell with vacuum): from 92 s (56 atoms, 8 k-points, 8 steps) to 11 min (84 atoms, 8 k-points, 14 steps) on 16 vCPUs, summing to 24 min.", "r²SCAN single point with band energies, 3 runs (84 atoms, cell with vacuum): from 3.1 min to 7.8 min (both of those: 12 k-points, bands at 29 k-points) on 16 vCPUs, summing to 17 min.", "r²SCAN single point with band energies, 2 runs (28 atoms, bands at 1 k-point): 16 s (16 k-points) and 17 s (20 k-points) on 4 vCPUs (AMD EPYC).", "HSE06 single point with band energies (28 atoms, 16 k-points, bands at 1 k-point): 74 s on 16 vCPUs (AMD EPYC).", "HSE06 single point, 3 runs (56 atoms, cell with vacuum): from 6.6 min (4 k-points) to 15 min (6 k-points) on 16 vCPUs, summing to 32 min.", "Together these used 41 vCPU-hours.", "These runs were for 7 cuts of its faces together."]}}